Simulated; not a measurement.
{"formula": "Al2(SeO4)3", "space_group": "R-3", "property": "band gap", "method": {"name": "HSE06, without phonons or spin–orbit coupling, but for the values that name the coupling", "program": "dft"}, "notes": ["Coordinates of k are in the reciprocal axes of the conventional cell."], "caution": "The crystal's structure or ground state is in some doubt; see the notes after the results.", "structure": {"cell": {"a": 8.309, "c": 22.288}, "sites": [["Al", "6c", 0, 0, 0.1422], ["Al", "6c", 0, 0, 0.3514], ["Se", "18f", 0.0024, 0.2871, 0.7489], ["O", "18f", 0.0151, 0.8164, 0.1872], ["O", "18f", 0.0343, 0.1914, 0.0886], ["O", "18f", 0.0895, 0.2149, 0.3998], ["O", "18f", 0.0928, 0.2156, 0.6969]], "relaxed_in": "r²SCAN", "starting_structure": "a calculated one from the Materials Project"}, "values": {"band_gap_eV": 5.69, "gap_type": "direct", "valence_top_at": "Γ", "conduction_bottom_at": "Γ", "least_direct_gap_eV": 5.69, "band_gap_with_spin_orbit_eV": 5.69}, "ground_state": {"method": "r²SCAN", "program": "dft", "energy_above_hull_meV_per_atom": 0, "band_gap_eV": 4.36, "magnetic_order": "none"}, "notes_on_the_results": {"notes": ["The valence bands are as high at a point near k = (0.37, −0.11, 0.67), to within 0.01 eV.", "Spin–orbit coupling doesn't change the gap in r²SCAN on this structure, and so is taken not to change HSE06's.", "The remaining notes are on the crystal's structure and ground state.", "Learned potentials relaxed some other structures of this formula and put them higher, and DFT didn't calculate them, so one may still be lower."], "on_the_method": {"known_error": "In our tests on crystals other than halides to which it gave 4 to 6 eV, HSE06 missed 14 measured band gaps by 0.4 eV on average, nearly always too narrow, and 28 edges of absorption by as much, either way."}}, "run_times": {"this_property": ["HSE06 single point with band energies (34 atoms, 16 k-points, bands at 3 k-points): 28 s on 16 vCPUs (AMD EPYC).", "r²SCAN+SOC single point with band energies (34 atoms, 25 k-points, with a search for the band edges over many further k-points): 27 s on 16 vCPUs (AMD EPYC).", "Together these used 15 vCPU-minutes.", "Of these, the runs added for a study of the band edges with spin–orbit coupling (methods run: r²SCAN+SOC) used 7.2 vCPU-minutes.", "A calculation may also rest on runs that weren't added for it."]}}